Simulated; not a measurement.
{"formula": "TlZnInCl4", "space_group": "P2_1/m", "property": "band gap", "method": {"name": "HSE06, without phonons or spin–orbit coupling, but for the values that name the coupling", "program": "dft", "known_error": "In our tests on ten halides of Tl or Pb, HSE06 without spin–orbit coupling missed the measured gap by 0.3 eV on average, either way."}, "notes": ["HSE06's band edges were sought on its k-mesh, at points where the ground state's bands lie at or near their edges, and where its own levels pointed to a narrower gap. So a place that symmetry doesn't fix is usually taken from those bands, and is only rough.", "The change that spin–orbit coupling makes to the gap is from HSE06 made self-consistent with it.", "In our tests on five halides of Tl or Pb, HSE06's gap with the coupling was 0.4 to 1.0 eV narrower than the measured one.", "Coordinates of k are in the reciprocal axes of the conventional cell."], "structure": {"cell": {"a": 6.594, "b": 6.883, "c": 9.062, "beta": 109.94}, "sites": [["Tl", "2e", 0.1928, 0.25, 0.0271], ["Zn", "2e", 0.8059, 0.25, 0.225], ["In", "2e", 0.3047, 0.25, 0.5795], ["Cl", "2e", 0.5672, 0.25, 0.3512], ["Cl", "2e", 0.643, 0.25, 0.9605], ["Cl", "4f", -0.0343, 0.4943, 0.7044]], "relaxed_in": "r²SCAN+rVV10", "starting_structure": "a calculated one from the Alexandria database"}, "values": {"band_gap_eV": 3.89, "gap_type": "indirect", "valence_top_at": "zone-boundary point k = (0, 0.5, 0.5)", "conduction_bottom_at": "near k = (0.5, 0.33, 0)", "least_direct_gap_eV": 3.98, "least_direct_gap_at": "near k = (0.5, 0.33, 0)", "band_gap_with_spin_orbit_eV": 3.67, "least_direct_gap_with_spin_orbit_eV": 3.76}, "ground_state": {"method": "r²SCAN+rVV10", "program": "dft", "energy_above_hull_meV_per_atom": 4, "band_gap_eV": 3.34, "band_gap_with_spin_orbit_eV": 3.1, "magnetic_order": "none"}, "run_times": {"this_property": ["HSE06 single point with band energies, 2 runs (14 atoms): 19 s (12 k-points, bands at 2 k-points) and 22 s (18 k-points, bands at 9 k-points) on 16 vCPUs (Intel Xeon).", "HSE06+SOC single point with band energies (14 atoms, 12 k-points, bands at 2 k-points): 91 s on 16 vCPUs (Intel Xeon).", "Together these used 35 vCPU-minutes."]}}